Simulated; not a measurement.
{"formula": "TlAgSeO4", "space_group": "I-4", "property": "effective masses", "method": {"name": "r²SCAN without spin–orbit coupling or phonons, as the bare bands' conductivity masses, averaged over each edge's carriers at 300 K", "program": "The DFT code and BoltzTraP2 26.3.1", "known_error": "In our tests against HSE06 with spin–orbit coupling, r²SCAN's mean masses were 8% off for the electrons of 12 semiconductors and 13% off for the holes of nine, which were mostly too light."}, "notes": ["A carrier's mass is the harmonic mean over directions.", "The distance to the next band is the least at one k-point, among the states within 0.1 eV of the edge.", "Spin–orbit coupling on its heavy atoms can change the masses markedly.", "Coordinates of k are in the reciprocal axes of the conventional cell.", "The remaining notes are on the crystal's structure and ground state.", "r²SCAN puts Cu's and Ag's filled d levels too high, so such a compound's gap is typically 0.8 to 1.5 eV too narrow, and can close.", "With spin–orbit coupling a gap in r²SCAN is usually too narrow, so it needn't be nearer the real one than the gap without."], "caution": "The crystal's structure or ground state is in some doubt; see the notes after the results.", "values": {"electron_mass_mₑ": 2.3, "electron_masses_by_direction_mₑ": {"in the ab plane": 3.7, "along c": 1.3}, "electron_density_of_states_mass_mₑ": 9.6, "effective_density_of_conduction_states_at_300_K_per_cm3": 7.4e+20, "conduction_bottom_at": "near k = (0.04, 0.34, 0.38)", "distance_to_the_next_conduction_band_eV": 1.44, "hole_mass_mₑ": 1.8, "hole_masses_by_direction_mₑ": {"in the ab plane": 1.4, "along c": 4.4}, "hole_density_of_states_mass_mₑ": 6.1, "effective_density_of_valence_states_at_300_K_per_cm3": 3.8e+20, "valence_top_at": "near k = (0.23, 0.56, 0)", "distance_to_the_next_valence_band_eV": 0.31}, "structure": {"cell": {"a": 6.492, "c": 6.206}, "sites": [["Tl", "2a", 0, 0, 0], ["Ag", "2b", 0, 0, 0.5], ["Se", "2c", 0, 0.5, 0.25], ["O", "8g", 0.1201, 0.3263, 0.3996]], "relaxed_in": "r²SCAN", "starting_structure": "a calculated one from the Alexandria database"}, "ground_state": {"method": "r²SCAN", "program": "dft", "energy_above_hull_meV_per_atom": 44, "magnetic_order": "none"}, "notes_on_the_results": {"notes": ["The remaining notes are on the crystal's structure and ground state.", "The crystal's relaxation moved far from the starting structure."]}, "run_times": {"this_property": ["r²SCAN single point with band energies, 2 runs (7 atoms, 4×4×4 k-mesh): 4 s (bands at 2 k-points) and 9 s (bands at 75 k-points) on 4 vCPUs (AMD EPYC).", "r²SCAN single point with band energies, 4 runs (7 atoms, 4×4×4 k-mesh): from 10 s (bands at 263 k-points) to 26 s (bands at 320 k-points) on 16 vCPUs, summing to 64 s.", "BoltzTraP2, band interpolation and Boltzmann transport (7 atoms, 3 bands, 593 irreducible k-points): 5 s on 4 vCPUs (AMD EPYC).", "Together these used 18 vCPU-minutes."]}}